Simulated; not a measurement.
{"formula": "Sr2NiIr3As4", "space_group": "P-4m2", "property": "orbital make-up of the electronic states", "method": {"name": "r²SCAN, with Löwdin's projections of the states", "program": "our DFT code", "known_error": "In our tests on 61 crystals, our DFT code and VASP agreed within 0.05 eV on a centre and 1 point on a share nine times in ten, but another choice of orbitals often changes a share by 10 to 60% of itself, and typically moves a centre by 0.1 eV, or by 0.3 for an early metal's d and 0.7 for a metal's p."}, "notes": ["Our DFT code projects the states on free atoms' orbitals, made orthogonal by Löwdin's method, and our own script averages over energy, so counts and shares are approximate.", "A shell's centre is the mean energy of the middle 80% of its filled states, over all its element's atoms, and its marks are the means around their 10% and 90% points. Its count includes its share of the bonds, so a formally empty shell has one too.", "Energies are from the Fermi level, and states are counted down to −12 eV, or −17 for As 4s and As 4p. A shell may have gaps between its marks, so its centre is a mean and needn't be a level. Weight in a distant band can pull a mark far out, and the centre too.", "Densities of states are of both spins, and are converged to about 5%, except beside narrow peaks and in dips. Those at the Fermi level are averaged over about 0.1 eV, so beside a steep edge they take in its tail.", "The rest of the states lies in shells that aren't named, such as most elements' outer s, or in no orbital, as between the atoms. Most metals' empty p shells aren't projected on, so their neighbours' counts and shares take in part of that weight.", "The empty d shell of Sr is projected on for the shares, and not for the counts.", "The d shell of Sr is wide enough to take in part of the neighbours' states, so its weight at the Fermi level can be too high.", "These states are calculated without spin–orbit coupling, which would split Ir 5d."], "values": {"filled_shells": {"Ni 3d": {"electrons_per_atom": 9.0, "centre_eV": -1.76, "lower_mark_eV": -3.1, "upper_mark_eV": -0.7}, "Ir 5d": {"electrons_per_atom": 8.1, "centre_eV": -3.02, "lower_mark_eV": -5.5, "upper_mark_eV": -1.0}, "As 4s": {"electrons_per_atom": 1.7, "centre_eV": -12.03, "lower_mark_eV": -13.1, "upper_mark_eV": -6.9}, "As 4p": {"electrons_per_atom": 3.7, "centre_eV": -4.42, "lower_mark_eV": -6.5, "upper_mark_eV": -0.9}}, "states_at_the_fermi_level_per_eV_per_atom": 0.53, "mean_states_per_eV_per_atom_in_ranges_from_the_fermi_level": {"−1.5 to 0 eV": 0.68, "−0.3 to 0 eV": 0.54, "0 to 0.3 eV": 0.53, "0 to 1.5 eV": 0.39}, "shares_at_the_fermi_level_percent": {"Ir 5d": 36, "As 4p": 26, "Ni 3d": 17, "Sr 4d": 12, "As 4s": 2, "the rest": 6}, "states_at_the_fermi_level_per_eV_per_atom_of_its_element": {"Sr 4d": 0.32, "Ni 3d": 0.9, "Ir 5d": 0.63, "As 4s": 0.027, "As 4p": 0.34}}, "structure": {"cell": {"a": 4.374, "c": 9.755}, "sites": [["Sr", "2g", 0, 0.5, 0.2533], ["Ni", "1a", 0, 0, 0], ["Ir", "1b", 0.5, 0.5, 0], ["Ir", "2g", 0, 0.5, 0.6167], ["As", "1c", 0.5, 0.5, 0.5], ["As", "1d", 0, 0, 0.5], ["As", "2g", 0, 0.5, 0.8738]], "relaxed_in": "r²SCAN", "starting_structure": "a calculated one from the Alexandria database"}, "ground_state": {"method": "r²SCAN", "program": "our DFT code", "energy_above_hull_meV_per_atom": 81, "magnetic_order": "none"}, "notes_on_the_results": {"notes": ["Within 1.5 eV of the Fermi level the density of states, per eV and atom and averaged over about 0.1 eV, is highest (1.05) at the lower end of that range. Within 1.5 eV of the Fermi level it is lowest (0.19) at the upper end of that range."]}, "run_times": {"this_property": ["Our DFT code, r²SCAN single point with density of states, 2 runs (10 atoms, 256 k-points, 1,575-point k-mesh for the density of states): 32 to 33 s each on 16 vCPUs (AMD EPYC).", "Of these, the runs added for the analysis of the shells (methods run: r²SCAN) used 8.5 vCPU-minutes.", "Of these, the runs added for the analysis of the Fermi level (methods run: r²SCAN) used 8.8 vCPU-minutes.", "A calculation may also rest on runs that weren't added for it."]}}